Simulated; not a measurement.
{"material": "P6₂22 NbGe₂(0001) on P4₂/ncm AuBr(001)", "family": "metals on semiconductors and insulators", "design": {"substrate": "AuBr", "film": "NbGe2", "fit": 1}, "method": "One abrupt interface between two stoichiometric slabs in vacuum, at 0 K, with the film strained to the substrate. Indices are on the axes of each space group's standard setting. Each crystal was relaxed beforehand in r²SCAN+rVV10 in VASP. The learned potential PET-MAD ranked its faces and endings, and with D3 chose the arrangement, and but for magnetic metals and some other magnets set the film's thinning and inner displacements and each slab's far face, which DFT holds as they are. r²SCAN+rVV10 in our DFT code (PAW, 480 eV, dipole correction) relaxed up to 6 Å on each side of the interface, and the same atoms of each slab alone, for up to three pairs of endings. The values are those of the pair with the highest work of separation less the cost of its two cuts, which is the potential's less what the bare slabs gain in DFT. Band edges are those of the unstrained bulk crystals in HSE06, plus any spin–orbit shift from r²SCAN in VASP, lined up by the atoms' potentials in each slab's middle, and followed to the interface along any field there.", "check_against_measurements": {"summary": "The barriers were compared with published measurements on 249 pairs, whatever face was measured and with a pair's two barriers related by its measured gap, and were 0.45 eV off for electrons and 0.53 for holes (root mean square), with the largest misses on wide gaps. Their differences between two substrates under one metal beat predicting none, though for electrons only narrowly without the gaps of over 5 eV, but those between two metals on one substrate didn't: they were 0.44 eV off against 0.38, though 70% of those measured at 0.2 eV or more had the right sign. The works were compared with those of 62 pairs, mostly from liquid drops on ceramics or glass and then raised by 28% (the median by which the solid metals' calculated surface energies exceed their liquids' measured surface tensions), and were 0.76 J/m² too high on average, most of all on nitrides, SiC and diamond, and their differences were worse than predicting none (1.04 against 0.54 J/m²). The dipole is unchecked. Where two metals' barriers were calculated to differ by 0.65 eV or more, the measured difference was typically a third of that, so a ranking of metals is the calculation's, and may not hold in real contacts. The 25 electron barriers that were calculated at 0.6 eV or less, with 1.5 eV or more for holes, were 0.5 eV too low on average. About a fifth of the library was added after this comparison: most of its magnets, ordered alloys and semimetals, every crystal of over 24 atoms, and those with Pr, Nd or a noble gas. Eleven electron barriers with those metals, seven of them Cr's, were then 0.77 eV off, or 0.43 without Cr on BN, which was 2.2 eV too low. Three more were stopped unfinished.", "properties": {"electron barrier": {"bar": "missed, with an error in a change of substrate of 0.63 eV, against a bar of 0.40 and 1.31 for predicting no change", "least_change_taken_as_resolved": "0.65 eV"}, "hole barrier": {"bar": "missed, with an error in a change of substrate of 0.80 eV, against a bar of 0.40 and 1.71 for predicting no change", "least_change_taken_as_resolved": "0.8 eV"}}, "failed": {"a barrier's change between two metals on one substrate": "an error of 0.44 eV, against a bar of 0.40 and 0.38 for predicting no change", "work of separation": "an error in a change of 1.04 J/m², against a bar of 0.45 and 0.54 for predicting no change"}}, "known_limit": "Against measurements of liquid metals on crystals with a gap, this method's works of separation did worse than predicting no change. They are those of ideal, clean faces, and can be many times the measured ones, above all on diamond, SiC and nitrides.", "warnings": ["Nothing tests how far the two crystals would react in time, or whether this interface could be grown. Other faces, endings or oxygen contents can give very different values."], "caution": "Some of these results are doubtful; see the notes after them.", "substrate": {"formula": "AuBr", "space_group": "P4_2/ncm", "lattice_lengths_A": [4.184, 4.184, 12.564], "face": "(001)", "cells_in_the_ending": 1, "outer_planes_before_relaxing": "Br, Au₂ at 2.0 Å", "on_the_relaxed_bare_face": "each element's outermost atom lies at a depth of 0.0 Å for Br and 2.0 Å for Au", "hse06_gap_eV": 2.5, "r2scan_rvv10_gap_without_spin_orbit_coupling_eV": 1.82, "spin_orbit_coupling_included": true, "bare_ionisation_energy_eV": 5.8, "bare_electron_affinity_eV": 3.3}, "film": {"formula": "NbGe2", "space_group": "P6_222", "lattice_lengths_A": [4.957, 4.957, 6.768], "face": "(0001)", "cells_in_the_ending": 1, "outer_planes_before_relaxing": "NbGe₂, NbGe₂ at 2.3 Å", "on_the_relaxed_bare_face": "each element's outermost atom lies at a depth of 0.0 Å for Ge and 0.2 Å for Nb", "note": "The lattice lengths are the unstrained crystal's, and the bare levels the strained film's.", "bare_work_function_eV": 4.24}, "fit": "5 cells of NbGe₂(0001) on 6 of AuBr(001), with [1-100] along [100], in 105.0 Å² and 162 atoms; the film is strained by +1.3% and −2.5% in the plane and +0.5% along its normal", "values": {"electron_barrier_eV": 1.61, "hole_barrier_eV": 0.89, "work_of_separation_J_per_m2": 0.47, "shortest_distance_across_A": 2.67, "interface_dipole_eV": -0.66}, "standard_errors": {}, "definitions": {"electron_barrier_eV": "The substrate's conduction edge less the Fermi level.", "hole_barrier_eV": "The Fermi level less the substrate's valence edge.", "work_of_separation_J_per_m2": "The energy to part the interface into two relaxed slabs, with the film still strained.", "shortest_distance_across_A": "The shortest distance between an atom of the substrate and one of the film.", "interface_dipole_eV": "How far joining raises the film's levels against the substrate's, from where a common vacuum level puts them."}, "search": ["the learned potential PET-MAD, with D3's dispersion, relaxed 32 placings, and has a work of separation of 0.85 J/m² for this one", "AuBr ends, before relaxing and in one cell of its face, in Br, Au₂ at 2.0 Å", "NbGe₂ ends, before relaxing and in one cell of its face, in NbGe₂, NbGe₂ at 2.3 Å", "NbGe₂ is chiral, and the search may have laid it in either hand"], "other_endings": [], "bonding": "shortest distance across 2.67 Å (Nb–Br, the film's atom first); contacts within 1.17 times their covalent radii and 0.7 Å of both atoms' shortest: Nb–Br 4.8 per nm² at 2.67–2.86 Å", "structure": {"cell_A": [[-8.367, 0.0, 0.0], [-4.184, -12.551, 0.0], [0.0, 0.0, 44.8]], "symbols": "Br Au Au Br Br Au Au Br Br Au Au Br Br Au Au Br Br Au Au Br Br Au Au Br Br Au Au Br Br Au Au Br Br Au Au Br Br Au Au Br Br Au Au Br Br Au Au Br Br Au Au Br Br Au Au Br Br Au Au Br Br Au Au Br Br Au Au Br Br Au Au Br Nb Ge Ge Nb Ge Ge Nb Ge Ge Nb Ge Ge Nb Ge Ge Nb Ge Ge Nb Ge Ge Nb Ge Ge Nb Ge Ge Nb Ge Ge Nb Ge Ge Nb Ge Ge Nb Ge Ge Nb Ge Ge Nb Ge Ge Nb Ge Ge Nb Ge Ge Nb Ge Ge Nb Ge Ge Nb Ge Ge Nb Ge Ge Nb Ge Ge Nb Ge Ge Nb Ge Ge Nb Ge Ge Nb Ge Ge Nb Ge Ge Nb Ge Ge Nb Ge Ge Nb Ge Ge", "substrate_atoms": 72, "positions_from_the_learned_potential_A": [[-8.37, -6.28, 7.05], [-7.32, -7.33, 9.04], [-5.23, -5.24, 9.04], [-6.27, -8.37, 11.02], [-8.37, -6.28, 13.33], [-5.23, -7.32, 15.31], [-7.32, -5.23, 15.31], [-6.28, -8.37, 17.3], [-8.61, -6.24, 19.52], [-7.5, -7.32, 21.41], [-5.13, -5.37, 21.78], [-6.3, -8.42, 23.26], [-8.37, -2.09, 7.05], [-7.32, -3.14, 9.04], [-5.23, -1.05, 9.04], [-6.27, -4.19, 11.02], [-8.37, -2.09, 13.33], [-5.23, -3.14, 15.31], [-7.32, -1.05, 15.31], [-6.28, -4.18, 17.3], [-8.36, -2.11, 19.6], [-6.97, -3.57, 21.05], [-5.31, -1.24, 21.66], [-6.36, -4.87, 23.9], [-4.18, -6.28, 7.05], [-3.14, -7.33, 9.04], [-9.41, -5.24, 9.04], [-10.46, -8.37, 11.02], [-4.18, -6.28, 13.33], [-9.41, -7.32, 15.31], [-3.14, -5.23, 15.31], [-10.46, -8.37, 17.3], [-4.1, -6.2, 19.67], [-3.03, -7.25, 21.68], [-9.41, -5.06, 21.63], [-10.63, -8.55, 23.74], [-4.18, -2.09, 7.05], [-3.14, -3.14, 9.04], [-1.04, -1.05, 9.04], [-2.09, -4.19, 11.02], [-4.18, -2.09, 13.33], [-1.05, -3.14, 15.31], [-3.14, -1.05, 15.31], [-2.09, -4.18, 17.3], [-4.18, -2.1, 19.59], [-3.06, -2.97, 21.66], [-1.38, -0.64, 21.06], [-1.73, -3.54, 23.72], [-8.37, -10.46, 7.05], [-7.32, -11.51, 9.04], [-5.23, -9.42, 9.04], [-2.09, -0.01, 11.02], [-8.37, -10.46, 13.33], [-5.23, -11.5, 15.31], [-7.32, -9.41, 15.31], [-2.09, 0.0, 17.3], [-8.43, -10.53, 19.64], [-7.45, -11.43, 21.76], [-5.1, -9.48, 21.39], [-6.25, -11.97, 23.9], [-4.18, -10.46, 7.05], [-11.5, -11.51, 9.04], [-9.41, -9.42, 9.04], [-6.27, -0.01, 11.02], [-4.18, -10.46, 13.33], [-9.41, -11.5, 15.31], [-3.14, -9.41, 15.31], [-6.28, 0.0, 17.3], [-3.94, -10.51, 19.51], [-11.5, -11.73, 21.61], [-9.52, -9.52, 21.66], [-6.69, -0.75, 23.71], [-4.2, -12.18, 37.51], [-11.16, -9.65, 37.75], [-9.79, -12.19, 37.75], [-10.48, -10.92, 35.39], [-7.68, -0.93, 35.4], [-9.09, -8.35, 35.41], [-10.48, -8.41, 33.12], [-11.88, -10.89, 33.14], [-9.07, -10.94, 33.14], [-4.2, -12.17, 30.88], [-11.2, -9.64, 30.88], [-9.75, -12.18, 30.89], [-10.48, -10.92, 28.7], [-7.71, -0.89, 28.61], [-9.04, -8.39, 28.57], [-10.48, -8.4, 26.4], [-11.85, -10.92, 26.33], [-9.12, -10.89, 26.3], [-8.38, -9.67, 37.51], [-6.98, -7.14, 37.75], [-5.61, -9.68, 37.75], [-6.29, -8.41, 35.39], [-7.68, -10.97, 35.4], [-4.9, -5.84, 35.41], [-6.29, -5.9, 33.12], [-7.7, -8.38, 33.14], [-4.89, -8.43, 33.14], [-8.39, -9.66, 30.88], [-7.01, -7.13, 30.88], [-5.57, -9.68, 30.88], [-6.29, -8.4, 28.69], [-7.73, -10.93, 28.58], [-4.86, -5.87, 28.58], [-6.29, -5.87, 26.4], [-7.67, -8.42, 26.3], [-4.93, -8.38, 26.31], [-8.38, -4.65, 37.51], [-6.98, -2.12, 37.75], [-5.61, -4.66, 37.75], [-6.29, -3.39, 35.39], [-7.68, -5.95, 35.4], [-4.9, -0.82, 35.41], [-6.29, -0.88, 33.12], [-7.7, -3.36, 33.14], [-4.89, -3.41, 33.14], [-8.38, -4.64, 30.88], [-7.01, -2.11, 30.89], [-5.57, -4.66, 30.88], [-6.29, -3.38, 28.71], [-7.72, -5.92, 28.58], [-4.87, -0.86, 28.59], [-6.3, -0.87, 26.39], [-7.68, -3.36, 26.38], [-4.88, -3.32, 26.33], [-4.2, -7.16, 37.51], [-2.79, -4.63, 37.75], [-9.79, -7.17, 37.75], [-2.11, -5.9, 35.39], [-3.5, -8.46, 35.4], [-9.09, -3.33, 35.41], [-2.11, -3.39, 33.12], [-3.51, -5.87, 33.14], [-9.07, -5.92, 33.14], [-4.2, -7.15, 30.88], [-2.83, -4.63, 30.89], [-9.75, -7.17, 30.88], [-2.11, -5.89, 28.7], [-3.54, -8.42, 28.58], [-9.06, -3.37, 28.61], [-2.1, -3.38, 26.4], [-3.47, -5.92, 26.3], [-9.11, -5.89, 26.32], [-4.2, -2.14, 37.51], [-6.98, -12.16, 37.75], [-1.42, -2.15, 37.75], [-2.11, -0.88, 35.39], [-3.5, -3.44, 35.4], [-4.9, -10.86, 35.41], [-6.29, -10.92, 33.12], [-3.51, -0.85, 33.14], [-0.7, -0.9, 33.14], [-4.2, -2.13, 30.88], [-7.02, -12.15, 30.88], [-1.39, -2.15, 30.89], [-2.11, -0.87, 28.71], [-3.53, -3.4, 28.59], [-4.87, -10.89, 28.59], [-6.29, -10.93, 26.4], [-3.52, -0.94, 26.33], [-0.72, -0.9, 26.38]], "relaxed_positions_A": [[-8.37, -6.28, 7.05], [-7.32, -7.33, 9.04], [-5.23, -5.24, 9.04], [-6.27, -8.37, 11.02], [-8.37, -6.28, 13.33], [-5.23, -7.32, 15.31], [-7.32, -5.23, 15.31], [-6.28, -8.37, 17.3], [-8.7, -6.22, 19.57], [-7.5, -7.27, 21.43], [-5.17, -5.34, 21.74], [-6.38, -8.43, 23.26], [-8.37, -2.09, 7.05], [-7.32, -3.14, 9.04], [-5.23, -1.05, 9.04], [-6.27, -4.19, 11.02], [-8.37, -2.09, 13.33], [-5.23, -3.14, 15.31], [-7.32, -1.05, 15.31], [-6.28, -4.18, 17.3], [-8.35, -2.12, 19.56], [-6.99, -3.57, 21.07], [-5.3, -1.22, 21.59], [-6.18, -4.63, 23.96], [-4.18, -6.28, 7.05], [-3.14, -7.33, 9.04], [-9.41, -5.24, 9.04], [-10.46, -8.37, 11.02], [-4.18, -6.28, 13.33], [-9.41, -7.32, 15.31], [-3.14, -5.23, 15.31], [-10.46, -8.37, 17.3], [-4.07, -6.3, 19.65], [-3.09, -7.27, 21.71], [-9.43, -5.05, 21.7], [-10.71, -8.65, 23.66], [-4.18, -2.09, 7.05], [-3.14, -3.14, 9.04], [-1.04, -1.05, 9.04], [-2.09, -4.19, 11.02], [-4.18, -2.09, 13.33], [-1.05, -3.14, 15.31], [-3.14, -1.05, 15.31], [-2.09, -4.18, 17.3], [-4.21, -2.14, 19.51], [-3.08, -2.97, 21.59], [-1.4, -0.68, 21.03], [-1.66, -3.43, 23.62], [-8.37, -10.46, 7.05], [-7.32, -11.51, 9.04], [-5.23, -9.42, 9.04], [-2.09, -0.01, 11.02], [-8.37, -10.46, 13.33], [-5.23, -11.5, 15.31], [-7.32, -9.41, 15.31], [-2.09, 0.0, 17.3], [-8.5, -10.39, 19.57], [-7.46, -11.54, 21.69], [-5.23, -9.57, 21.41], [-6.4, -12.14, 24.05], [-4.18, -10.46, 7.05], [-11.5, -11.51, 9.04], [-9.41, -9.42, 9.04], [-6.27, -0.01, 11.02], [-4.18, -10.46, 13.33], [-9.41, -11.5, 15.31], [-3.14, -9.41, 15.31], [-6.28, 0.0, 17.3], [-3.91, -10.5, 19.58], [-11.56, -11.76, 21.67], [-9.51, -9.59, 21.66], [-6.77, -0.81, 23.61], [-4.19, -12.16, 37.59], [-11.16, -9.64, 37.84], [-9.78, -12.18, 37.84], [-10.47, -10.9, 35.48], [-7.67, -0.91, 35.49], [-9.08, -8.34, 35.49], [-10.47, -8.39, 33.21], [-11.88, -10.88, 33.23], [-9.07, -10.93, 33.23], [-4.2, -12.16, 30.94], [-11.2, -9.62, 30.95], [-9.74, -12.18, 30.96], [-10.47, -10.9, 28.78], [-7.72, -0.9, 28.64], [-9.02, -8.35, 28.64], [-10.46, -8.39, 26.46], [-11.81, -10.9, 26.37], [-9.23, -10.84, 26.27], [-8.38, -9.65, 37.59], [-6.97, -7.13, 37.84], [-5.6, -9.67, 37.84], [-6.29, -8.39, 35.48], [-7.67, -10.95, 35.49], [-4.9, -5.83, 35.49], [-6.29, -5.88, 33.21], [-7.69, -8.37, 33.23], [-4.88, -8.42, 33.23], [-8.38, -9.65, 30.95], [-7.01, -7.11, 30.96], [-5.56, -9.67, 30.96], [-6.29, -8.39, 28.79], [-7.74, -10.94, 28.59], [-4.83, -5.85, 28.59], [-6.3, -5.87, 26.41], [-7.61, -8.49, 26.34], [-4.99, -8.3, 26.33], [-8.38, -4.63, 37.59], [-6.97, -2.11, 37.84], [-5.6, -4.65, 37.84], [-6.29, -3.37, 35.48], [-7.67, -5.93, 35.49], [-4.9, -0.81, 35.49], [-6.29, -0.86, 33.21], [-7.69, -3.35, 33.23], [-4.88, -3.4, 33.23], [-8.38, -4.63, 30.95], [-7.02, -2.1, 30.96], [-5.56, -4.66, 30.95], [-6.3, -3.39, 28.78], [-7.73, -5.93, 28.63], [-4.86, -0.81, 28.65], [-6.28, -0.82, 26.43], [-7.64, -3.32, 26.36], [-4.95, -3.29, 26.4], [-4.19, -7.14, 37.59], [-2.79, -4.62, 37.84], [-9.78, -7.16, 37.84], [-2.1, -5.88, 35.48], [-3.49, -8.44, 35.49], [-9.08, -3.32, 35.49], [-2.1, -3.37, 33.21], [-3.51, -5.86, 33.23], [-9.07, -5.91, 33.23], [-4.2, -7.14, 30.95], [-2.83, -4.61, 30.96], [-9.75, -7.16, 30.95], [-2.1, -5.88, 28.77], [-3.56, -8.43, 28.63], [-9.04, -3.34, 28.63], [-2.12, -3.41, 26.43], [-3.33, -5.96, 26.24], [-9.15, -5.89, 26.32], [-4.19, -2.12, 37.59], [-6.97, -12.15, 37.84], [-1.42, -2.14, 37.84], [-2.1, -0.86, 35.48], [-3.49, -3.42, 35.49], [-4.9, -10.85, 35.49], [-6.29, -10.9, 33.21], [-3.51, -0.84, 33.23], [-0.7, -0.89, 33.23], [-4.2, -2.12, 30.95], [-7.02, -12.13, 30.94], [-1.38, -2.14, 30.95], [-2.1, -0.85, 28.76], [-3.55, -3.42, 28.65], [-4.85, -10.86, 28.64], [-6.27, -10.89, 26.41], [-3.48, -0.99, 26.38], [-0.74, -0.96, 26.36]], "largest_force_eV_per_A": 0.069}, "notes_on_the_results": {"warnings": ["The crystals have begun to react or mix, and the values include that. These atoms have lost at least half of their shortest bonds to their own crystal, and are bonded to the other: 1 Br of AuBr (from Au to Nb).", "The calculated cell of AuBr differs in shape from its measured one by over 5%, so the fit and the strains may not be the real crystal's."]}, "run_times": ["structure search with the learned potential PET-MAD and D3 (162 atoms): 197 s on 16 vCPUs (AMD EPYC).", "r²SCAN+rVV10 potentials and edges of a bulk crystal in our DFT code (8 atoms): 5 s on 16 vCPUs (AMD EPYC).", "HSE06 band edges of a bulk crystal in our DFT code (8 atoms): 9 s on 16 vCPUs (AMD EPYC).", "r²SCAN+rVV10 relaxation of a slab in our DFT code, 3 runs (72 to 162 atoms): 66 to 1,462 s each on 16 vCPUs (Intel Xeon).", "r²SCAN+rVV10 single point of a slab in our DFT code (162 atoms): 552 s on 60 vCPUs (AMD EPYC).", "r²SCAN+rVV10 single point of a slab in our DFT code, 2 runs (72 to 90 atoms): 131 to 233 s each on 16 vCPUs (Intel Xeon)."]}